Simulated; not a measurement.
{"material": "amorphous SiO₂/largely crystalline HfO₂ with an oxide layer of 50% Rb and 50% Sr, at 10.9×10¹⁴ cations/cm²", "family": "thinner and thicker dipole layers between amorphous silica and largely crystalline hafnia", "design": {"dopant": "Rb", "codopant": "Sr", "share": 50, "cations": 12}, "added_cations_1e14_per_cm2": {"Rb": 5.44, "Sr": 5.44}, "method": "Learned potentials made this structure. NEP89 quenched the two films, and PET-MAD relaxed them, and then, with every mass set to 25 u, melted the middle of the stack at 5000 K, held it at 3200 K for 4.5 ps, cooled it to 1400 K in 9 ps and then to 100 K, and relaxed it. r²SCAN at 500 eV (PAW, Γ point, dipole correction) then relaxed it for up to 12 steps, towards 0.12 eV/Å. Atoms tagged 0 stayed where the potentials put them, and those tagged 2 moved as one body. The undoped stacks' and crystalline oxides' values were calculated beforehand in the DFT code, with the same PAW files. A threshold shift is the vacuum step of a blank, which is the same stack with a layer of HfO₂, less this stack's. The blank's layer has as many cations as this one. What HSE06 adds to the blank is taken from a blank with eight. No cell was tested for whether bonds still join the silica to the hafnia.", "check_against_measurements": "At this dose the method failed its check. With La, Al and Y, mean shifts from the blank were 0.37 V off, where predicting no shift gives 0.29, though the three came out in the measured order. From the stack with no layer, which wasn't the check's zero, they were 0.20 V off. The measured values were interpolated or scaled from other doses, and the other elements and quantities are unchecked at this one. No measured shift was compared for Rb. Measured with Sr alone, in other stacks: the most negative of five caps of unknown dose (Kirsch et al., Applied Physics Letters, 2008), whose shifts were 0.25 to 0.6 V in size (Sivasubramani et al., VLSI Symposium 2007).", "limits": "There is no silicon channel, gate metal or fixed charge, and the layer was put at the interface by hand. The potentials have no explicit long-range electrostatics. PET-MAD's energies favour large dipoles more than r²SCAN's do, so it probably exaggerates differences between layers. The slab's free faces can set its gap. The melt's height is fixed by an assumed volume for each oxide, which the added thickness mostly repeats.", "note": "This is one small glass. Its step scatters from glass to glass by 0.6 to 1.2 V, depending on the layer, so only the mean of many is a prediction. A state's shares are as the DFT code divides it among the atoms, and another division would give other shares.", "zero_of_the_shifts": "The blank only adds HfO₂ to HfO₂, which should shift nothing, yet its vacuum step lies 0.41 ± 0.05 V from that of the stack with no layer, for an unknown cause. So the zero of these shifts is unsure by about that much, and those from the blank were mostly more negative than the measured ones.", "threshold_shift_of_all_cells_V": {"mean": -2.36, "standard_error": 0.113, "cells": 120, "mean_from_the_stack_with_no_layer": -1.944}, "r2SCAN": {"vacuum_step_hafnia_less_silica_eV": 1.639, "slab_gap_eV": 2.637, "highest_filled_state_shares": {"Si": 0.0, "O": 0.92, "Hf": 0.03, "Rb": 0.01, "Sr": 0.03}, "lowest_empty_state_shares": {"Si": 0.24, "O": 0.7, "Hf": 0.0, "Rb": 0.05, "Sr": 0.02}, "threshold_shift_V": -3.243, "largest_force_left_eV_per_angstrom": 0.113, "dopants": {"Rb": {"effective_coordination_number": 5.2, "oxygen_bond_angstrom": 2.93, "share_of_its_oxygens_on_Si": 0.61, "share_of_its_oxygens_on_Hf": 0.36}, "Sr": {"effective_coordination_number": 4.88, "oxygen_bond_angstrom": 2.477, "share_of_its_oxygens_on_Si": 0.55, "share_of_its_oxygens_on_Hf": 0.41}}, "Si_O_Si_bridges": 45, "oxygens_on_one_Si": 7, "O_O_bonds": 0}, "structure_from_the_learned_potentials": {"cell_angstrom": [10.5, 10.5, 30.0], "elements": "Si Si Si O Si O Si O O O O Si Si Si Si O O Si O Si Si O O Si O Si O O Si O O Si O Si O Si Si O Si Si Si O O O O O O O O Si O O O O Si O O O O O O O O O O O O O O O O O O Hf Hf O O O O O O O O O Hf O O O O O O O O Hf O O O Hf O Hf O O Hf O Hf Hf Hf O O O Hf O O Hf Hf O O Hf O O Hf Hf O O O Hf Hf O O Hf Hf O Hf O O O O Hf Hf O O Hf O O O Rb O O Sr O Rb O Sr Sr Sr Rb O O O Rb Rb Rb Sr Sr O", "tags": "101111000111011101011101101001101000010001110000010101001001000001010111211112112111222122212111221211221122222222112222112121111211212112121221111111111111111111111", "positions_angstrom": [[4.584, 6.37, 10.371], [4.583, 10.281, 6.03], [5.946, 7.83, 12.82], [0.686, 0.104, 11.362], [8.863, 3.3, 13.34], [8.313, 3.733, 9.99], [7.96, 3.932, 8.416], [3.571, 0.845, 5.272], [2.392, 4.998, 7.534], [1.956, 2.258, 11.973], [5.351, 9.343, 13.038], [8.892, 8.703, 11.985], [2.43, 1.911, 5.789], [2.21, 0.743, 11.345], [4.316, 3.277, 10.235], [2.994, 0.757, 9.855], [4.439, 0.126, 7.633], [1.286, 3.179, 10.764], [9.932, 1.533, 7.289], [9.229, 4.728, 10.908], [9.759, 1.017, 11.029], [4.76, 7.044, 11.833], [4.771, 2.489, 8.811], [4.046, 10.161, 13.771], [5.788, 7.022, 9.505], [3.667, 1.329, 8.435], [3.167, 6.573, 9.649], [2.744, 3.464, 5.361], [8.448, 7.494, 6.587], [8.7, 10.338, 11.912], [3.079, 10.38, 12.395], [3.612, 7.319, 6.317], [2.692, 3.611, 10.03], [7.721, 10.218, 5.849], [0.664, 5.128, 5.669], [2.115, 6.365, 8.366], [6.062, 6.389, 8.056], [0.25, 2.152, 10.088], [2.249, 4.91, 5.91], [8.604, 1.15, 8.142], [9.87, 1.815, 5.685], [4.936, 4.797, 10.458], [9.63, 8.417, 10.487], [8.92, 6.091, 10.073], [9.361, 3.34, 5.348], [0.924, 1.578, 5.22], [7.606, 2.42, 7.957], [9.434, 7.773, 7.865], [8.337, 8.736, 5.547], [9.789, 7.266, 9.374], [4.711, 6.505, 7.196], [4.896, 2.522, 11.5], [7.852, 10.403, 7.461], [7.356, 3.034, 13.952], [9.651, 4.77, 6.091], [9.295, 4.494, 7.664], [0.755, 6.612, 9.171], [6.132, 10.405, 5.504], [3.072, 6.178, 5.261], [9.731, 8.229, 13.223], [4.128, 8.732, 5.731], [7.008, 7.414, 7.281], [8.808, 6.131, 5.757], [6.715, 4.896, 8.045], [2.352, 7.602, 7.327], [4.754, 0.998, 14.306], [8.712, 0.802, 5.105], [3.21, 9.311, 14.822], [2.51, 1.845, 7.416], [8.797, 0.74, 9.676], [7.311, 8.101, 11.944], [0.369, 4.506, 11.058], [8.716, 1.571, 24.821], [3.258, 6.744, 20.655], [8.456, 10.323, 20.732], [4.542, 6.649, 19.124], [5.47, 8.644, 17.39], [8.686, 3.322, 22.867], [1.911, 10.079, 19.076], [7.37, 5.024, 20.837], [1.032, 8.557, 24.895], [4.568, 10.325, 19.363], [10.111, 3.255, 19.281], [1.795, 6.981, 19.162], [4.841, 5.059, 23.351], [8.72, 8.563, 24.831], [8.684, 10.31, 22.875], [0.395, 5.067, 17.308], [5.961, 3.313, 23.055], [3.471, 1.564, 24.833], [8.689, 6.821, 22.865], [4.619, 1.555, 21.233], [0.716, 6.816, 23.065], [3.445, 3.317, 20.771], [4.637, 3.327, 19.187], [9.877, 5.129, 21.145], [3.472, 8.554, 24.821], [7.43, 6.812, 24.447], [2.171, 1.705, 20.472], [10.096, 5.067, 23.352], [6.167, 5.04, 17.237], [7.094, 6.866, 19.117], [7.425, 3.317, 24.447], [3.437, 6.793, 22.873], [8.387, 6.821, 20.741], [3.201, 10.295, 20.76], [10.096, 8.562, 23.364], [3.431, 10.316, 22.876], [3.432, 3.304, 22.867], [3.47, 5.05, 24.827], [10.097, 1.565, 23.359], [1.03, 1.565, 24.889], [1.027, 5.065, 24.885], [7.428, 10.314, 24.455], [5.859, 8.54, 19.372], [9.764, 6.992, 19.21], [0.709, 3.315, 23.068], [2.181, 10.311, 24.464], [6.281, 8.56, 24.879], [0.71, 10.312, 23.081], [8.579, 3.266, 20.711], [6.004, 5.031, 19.236], [6.275, 5.064, 24.876], [7.114, 10.277, 19.154], [8.717, 5.071, 24.818], [0.48, 5.291, 19.238], [5.937, 1.533, 19.415], [7.336, 8.571, 20.98], [7.38, 1.554, 20.975], [2.18, 6.807, 24.458], [0.646, 8.575, 19.715], [2.071, 8.558, 21.135], [4.84, 1.564, 23.357], [9.857, 8.604, 21.266], [6.278, 1.57, 24.88], [9.898, 1.493, 21.192], [4.568, 8.455, 21.116], [4.848, 8.558, 23.354], [0.644, 1.402, 19.177], [5.956, 10.314, 23.07], [7.241, 3.208, 19.108], [2.18, 3.311, 24.456], [5.962, 6.809, 23.056], [4.578, 5.077, 21.232], [5.642, 1.353, 17.436], [6.301, 9.711, 9.667], [9.178, 2.157, 12.144], [2.162, 4.804, 20.316], [3.676, 10.413, 17.141], [1.275, 1.778, 17.346], [8.51, 6.665, 16.664], [9.859, 10.257, 19.148], [5.43, 3.103, 16.042], [6.571, 1.186, 12.606], [5.3, 4.632, 13.206], [0.49, 0.089, 14.322], [6.024, 6.888, 14.083], [3.799, 4.556, 15.038], [8.661, 4.697, 12.42], [8.762, 3.172, 16.912], [7.454, 10.135, 16.519], [1.685, 7.496, 12.362], [4.605, 6.678, 16.373], [1.554, 3.716, 15.811], [10.039, 3.305, 14.398]]}, "structure_after_r2SCAN": {"cell_angstrom": [10.5, 10.5, 30.0], "elements": "Si Si Si O Si O Si O O O O Si Si Si Si O O Si O Si Si O O Si O Si O O Si O O Si O Si O Si Si O Si Si Si O O O O O O O O Si O O O O Si O O O O O O O O O O O O O O O O O O Hf Hf O O O O O O O O O Hf O O O O O O O O Hf O O O Hf O Hf O O Hf O Hf Hf Hf O O O Hf O O Hf Hf O O Hf O O Hf Hf O O O Hf Hf O O Hf Hf O Hf O O O O Hf Hf O O Hf O O O Rb O O Sr O Rb O Sr Sr Sr Rb O O O Rb Rb Rb Sr Sr O", "tags": "101111000111011101011101101001101000010001110000010101001001000001010111211112112111222122212111221211221122222222112222112121111211212112121221111111111111111111111", "positions_angstrom": [[4.579, 6.332, 10.368], [4.583, 10.281, 6.03], [6.082, 7.767, 12.692], [0.683, 0.053, 11.309], [8.965, 3.29, 13.218], [8.336, 3.725, 9.966], [7.96, 3.932, 8.416], [3.571, 0.845, 5.272], [2.392, 4.998, 7.534], [1.967, 2.171, 11.965], [5.465, 9.286, 12.797], [8.993, 8.656, 11.945], [2.43, 1.911, 5.789], [2.197, 0.662, 11.292], [4.36, 3.243, 10.26], [2.992, 0.729, 9.812], [4.439, 0.126, 7.633], [1.308, 3.119, 10.758], [9.932, 1.533, 7.289], [9.255, 4.729, 10.863], [9.789, 0.964, 11.005], [4.84, 6.968, 11.819], [4.771, 2.489, 8.811], [4.07, 9.895, 13.536], [5.77, 7.017, 9.492], [3.667, 1.329, 8.435], [3.17, 6.536, 9.634], [2.744, 3.464, 5.361], [8.448, 7.494, 6.587], [8.754, 10.291, 11.908], [3.089, 10.231, 12.242], [3.612, 7.319, 6.317], [2.732, 3.579, 10.084], [7.721, 10.218, 5.849], [0.664, 5.128, 5.669], [2.115, 6.365, 8.366], [6.062, 6.389, 8.056], [0.309, 2.096, 10.033], [2.249, 4.91, 5.91], [8.604, 1.15, 8.142], [9.87, 1.815, 5.685], [4.97, 4.766, 10.409], [9.702, 8.426, 10.44], [8.934, 6.088, 10.038], [9.361, 3.34, 5.348], [0.924, 1.578, 5.22], [7.606, 2.42, 7.957], [9.434, 7.773, 7.865], [8.337, 8.736, 5.547], [9.821, 7.261, 9.363], [4.711, 6.505, 7.196], [5.02, 2.46, 11.466], [7.852, 10.403, 7.461], [7.533, 2.938, 13.9], [9.651, 4.77, 6.091], [9.295, 4.494, 7.664], [0.734, 6.542, 9.11], [6.132, 10.405, 5.504], [3.072, 6.178, 5.261], [9.786, 8.129, 13.195], [4.128, 8.732, 5.731], [7.008, 7.414, 7.281], [8.808, 6.131, 5.757], [6.715, 4.896, 8.045], [2.352, 7.602, 7.327], [4.619, 0.739, 14.221], [8.712, 0.802, 5.105], [3.372, 8.845, 14.499], [2.51, 1.845, 7.416], [8.814, 0.719, 9.66], [7.429, 8.038, 11.793], [0.377, 4.447, 11.034], [9.535, 1.189, 24.134], [3.977, 6.382, 20.035], [9.249, 9.924, 20.061], [5.302, 6.343, 18.584], [6.061, 8.29, 16.841], [9.505, 2.939, 22.179], [2.673, 9.724, 18.421], [8.169, 4.684, 20.252], [1.851, 8.175, 24.207], [5.349, 10.005, 18.738], [10.853, 2.898, 18.576], [2.607, 6.62, 18.419], [5.66, 4.677, 22.664], [9.539, 8.181, 24.143], [9.502, 9.928, 22.187], [1.268, 4.757, 16.593], [6.78, 2.93, 22.367], [4.29, 1.181, 24.146], [9.508, 6.439, 22.178], [5.409, 1.215, 20.555], [1.535, 6.433, 22.378], [4.189, 2.93, 20.107], [5.306, 2.894, 18.454], [10.68, 4.757, 20.443], [4.291, 8.172, 24.134], [8.249, 6.43, 23.76], [2.939, 1.342, 19.775], [10.915, 4.685, 22.665], [6.616, 4.738, 16.696], [7.846, 6.478, 18.48], [8.244, 2.934, 23.76], [4.256, 6.41, 22.186], [9.197, 6.453, 20.073], [3.969, 9.932, 20.114], [10.915, 8.18, 22.677], [4.25, 9.934, 22.189], [4.251, 2.921, 22.18], [4.289, 4.668, 24.14], [10.916, 1.182, 22.672], [1.848, 1.183, 24.202], [1.846, 4.683, 24.198], [8.247, 9.932, 23.768], [6.607, 8.169, 18.784], [10.547, 6.605, 18.494], [1.528, 2.932, 22.381], [3.0, 9.928, 23.777], [7.1, 8.178, 24.191], [1.529, 9.93, 22.394], [9.362, 2.935, 20.052], [6.729, 4.699, 18.715], [7.094, 4.681, 24.189], [7.886, 9.871, 18.501], [9.536, 4.689, 24.13], [1.267, 4.92, 18.525], [6.74, 1.138, 18.772], [8.12, 8.188, 20.338], [8.196, 1.176, 20.273], [2.999, 6.424, 23.77], [1.42, 8.187, 19.006], [2.837, 8.164, 20.437], [5.659, 1.182, 22.67], [10.653, 8.217, 20.559], [7.097, 1.187, 24.193], [10.71, 1.096, 20.47], [5.332, 8.139, 20.477], [5.667, 8.176, 22.667], [1.364, 1.013, 18.546], [6.774, 9.931, 22.383], [7.935, 2.925, 18.523], [2.999, 2.928, 23.768], [6.781, 6.427, 22.369], [5.387, 4.663, 20.517], [6.592, 0.998, 16.75], [6.285, 9.732, 9.747], [9.231, 2.14, 12.048], [2.928, 4.461, 19.667], [4.405, 10.074, 16.593], [1.864, 1.331, 16.642], [8.984, 5.938, 15.943], [10.616, 9.853, 18.427], [5.476, 2.864, 15.987], [6.605, 1.099, 12.722], [5.779, 4.613, 13.065], [0.848, -0.374, 14.482], [6.296, 6.869, 13.954], [4.077, 4.434, 14.578], [8.62, 4.696, 12.342], [9.238, 2.311, 16.386], [8.11, 9.44, 15.857], [1.695, 6.469, 13.745], [4.879, 6.367, 16.158], [2.014, 3.198, 15.08], [10.238, 3.486, 14.121]]}, "run_times": ["melt and quench of 2 cells with the learned potential PET-MAD, 64 runs (165 atoms): 2,137 to 5,387 s each on 4 vCPUs (AMD EPYC, Intel Xeon).", "r²SCAN relaxation, 121 runs (165 atoms): 129 to 1,321 s each on 16 vCPUs (AMD EPYC, Intel Xeon).", "HSE06 single point, 4 runs (165 atoms): 450 to 978 s each on 16 vCPUs (AMD EPYC, Intel Xeon)."]}